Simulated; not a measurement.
{"formula": "RbCuMgS2", "space_group": "Cmme", "property": "Bader charges", "method": {"name": "r²SCAN+rVV10, with Bader's analysis of the density", "program": "our DFT code", "known_error": "In our tests on over 100 crystals, our DFT code's and VASP's mean charges of an element differed by 0.01 e in the median, and by about 0.3 e at most, in perchlorates, where our DFT code's match a calculation with all the electrons."}, "notes": ["A Bader charge is not an oxidation state: in a salt it's usually smaller, and in an alloy it also counts how the atoms share the space.", "Our own script averages the atoms' charges, and gives any maximum of the density on a bond between two like atoms of a non-metal or metalloid to those atoms.", "The remaining notes are on the crystal's structure and ground state.", "r²SCAN+rVV10 puts Cu's and Ag's filled d levels too high, so such a compound's gap is typically 0.6 to 1.1 eV too narrow, and can close."], "values": {"mean_charges_e": {"Rb": 0.83, "Cu": 0.3, "Mg": 1.66, "S": -1.39}, "mean_basin_volumes_Å3": {"Rb": 27.7, "Cu": 17.9, "Mg": 6.0, "S": 33.5}}, "structure": {"cell": {"a": 6.154, "b": 13.719, "c": 5.615}, "sites": [["Rb", "4g", 0, 0.25, 0.2308], ["Cu", "4c", 0, 0, 0], ["Mg", "4b", 0.25, 0, 0.5], ["S", "8m", 0, 0.1069, 0.7218]], "relaxed_in": "r²SCAN+rVV10", "starting_structure": "a calculated one from the Alexandria database"}, "ground_state": {"method": "r²SCAN+rVV10", "program": "our DFT code", "energy_above_hull_meV_per_atom": 12, "magnetic_order": "none"}, "notes_on_the_results": {"notes": ["The remaining notes are on the crystal's structure and ground state.", "The crystal's relaxation began in space group P2/c with 10 atoms in the primitive cell, and ended within 0.03 Å of the higher symmetry of space group Cmme."]}, "run_times": {"this_property": ["Our DFT code, r²SCAN+rVV10 single point with Bader charges (10 atoms, 160 k-points): 34 s on 4 vCPUs (Intel Xeon)."]}}